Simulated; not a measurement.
{"formula": "KFeCl4", "space_group": "Pnna", "property": "altermagnetism and spin splitting", "method": {"name": "r²SCAN+U+rVV10 (U = 2.5 eV on Fe)", "program": "dft", "known_error": "Its classing of a given order agreed with a second analysis for all 137 antiferromagnets in our tests, so it is as sure as the calculated order and structure."}, "notes": ["These values belong to the calculated collinear order, which may well not be the real one, and another order would have others.", "The remaining notes are on the crystal's structure and ground state.", "In our tests on five chlorides and bromides, the gap in r²SCAN with a U was up to 1.5 eV too narrow.", "r²SCAN+U+rVV10 can choose the wrong magnetic order, or give one to a crystal that really has none."], "values": {"is_altermagnet": false, "largest_spin_moment_within_a_sphere_μB": 3.91, "best_other_order_less_best_altermagnet_meV_per_magnetic_atom": -1.3}, "structure": {"cell": {"a": 7.296, "b": 9.642, "c": 9.531}, "sites": [["K", "4d", 0.1787, 0.25, 0.25], ["Fe", "4c", 0.25, 0, 0.6838], ["Cl", "8e", 0.0086, 0.0455, 0.8165], ["Cl", "8e", 0.1674, 0.679, 0.9468]], "relaxed_in": "r²SCAN+U+rVV10 (U = 2.5 eV on Fe)", "starting_structure": "a calculated one from the Materials Cloud three-dimensional crystals database, as copied in the data set Massive Atomic Diversity"}, "ground_state": {"method": "r²SCAN+U+rVV10", "program": "dft", "energy_above_hull_meV_per_atom": 0, "magnetic_order": "antiferromagnetic"}, "notes_on_the_results": {"notes": ["In the calculated order, spins are parallel out to 4.98 Å, and opposed in all of the Fe–Fe pairs at 5.06 Å and in all at 7.04 Å. The real crystal's pattern can be another.", "It isn't an altermagnet, since an inversion takes one spin's atoms to the other's, which makes the two spins' bands the same at every k-point. Of the orders that were searched, the best altermagnet lies 1.3 meV per Fe higher. That compares the best order of each sort on the structure and k-points of the search's rougher runs, and so leaves out what each gains by relaxing.", "The remaining notes are on the crystal's structure and ground state.", "The crystal's relaxation began in space group P2_1/c with 24 atoms in the primitive cell, and ended within 0.03 Å of the higher symmetry of space group Pnna."]}}